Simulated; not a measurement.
{"material": "amorphous SiO₂/largely crystalline HfO₂ with an oxide layer of 75% Lu and 25% Ga", "family": "dipole layers between amorphous silica and largely crystalline hafnia", "design": {"dopant": "Ga", "codopant": "Lu", "share": 75}, "added_cations_1e14_per_cm2": {"Ga": 1.81, "Lu": 5.44}, "method": "Learned potentials made this structure. NEP89 quenched the two films, and PET-MAD relaxed them, and then, with every mass set to 25 u, melted the middle of the stack at 5000 K, held it at 3200 K for 4.5 ps, cooled it to 1400 K in 9 ps and then to 100 K, and relaxed it. r²SCAN at 500 eV (PAW, Γ point, dipole correction) then relaxed it for up to 12 steps, towards 0.12 eV/Å. Atoms tagged 0 stayed where the potentials put them, and those tagged 2 moved as one body. The undoped stacks' and crystalline oxides' values were calculated beforehand in the DFT code, with the same PAW files. A threshold shift is the vacuum step of a blank, which is the same stack with a layer of HfO₂, less this stack's.", "check_against_measurements": "This method missed its check: for six elements, differences between mean shifts were 0.32 V off, where 0.25 was allowed and predicting no change gives 0.44. That supports a large change's direction, and not its size. The other quantities are unchecked. No measured shift was compared for Ga. No measured shift was compared for Lu.", "limits": "There is no silicon channel, gate metal or fixed charge, and the layer was put at the interface by hand. The potentials have no explicit long-range electrostatics. PET-MAD's energies favour large dipoles more than r²SCAN's do, so it probably exaggerates differences between layers. The slab's free faces can set its gap. The melt's height is fixed by an assumed volume for each oxide, which the added thickness mostly repeats.", "note": "This is one small glass. Its step scatters from glass to glass by 0.6 to 1.2 V, depending on the layer, so only the mean of many is a prediction. A state's shares are as the DFT code divides it among the atoms, and another division would give other shares.", "zero_of_the_shifts": "The blank only adds HfO₂ to HfO₂, which should shift nothing, yet its vacuum step lies 0.26 ± 0.05 V from that of the stack with no layer, for an unknown cause. So the zero of these shifts is unsure by about that much, and those from the blank were mostly more negative than the measured ones. This layer's mean shift is negative from the blank and positive from the stack with no layer, so the calculation doesn't show which way it moves a threshold.", "threshold_shift_of_all_cells_V": {"mean": -0.138, "standard_error": 0.07, "cells": 128, "mean_from_the_stack_with_no_layer": 0.127}, "r2SCAN": {"vacuum_step_hafnia_less_silica_eV": -2.216, "slab_gap_eV": 4.104, "highest_filled_state_shares": {"O": 0.92, "Si": 0.03, "Hf": 0.0, "Ga": 0.0, "Lu": 0.05}, "lowest_empty_state_shares": {"O": 0.44, "Si": 0.01, "Hf": 0.47, "Ga": 0.01, "Lu": 0.06}, "threshold_shift_V": 0.672, "largest_force_left_eV_per_angstrom": 0.118, "dopants": {"Ga": {"effective_coordination_number": 3.89, "oxygen_bond_angstrom": 1.83, "share_of_its_oxygens_on_Si": 0.62, "share_of_its_oxygens_on_Hf": 0.5}, "Lu": {"effective_coordination_number": 5.06, "oxygen_bond_angstrom": 2.185, "share_of_its_oxygens_on_Si": 0.43, "share_of_its_oxygens_on_Hf": 0.77}}, "Si_O_Si_bridges": 38, "oxygens_on_one_Si": 20, "O_O_bonds": 0}, "structure_from_the_learned_potentials": {"cell_angstrom": [10.5, 10.5, 29.0], "elements": "O Si Si Si O O O Si O O O O O O O Si O O Si Si O O Si O O Si O O Si O Si O Si O Si O O O Si O O O O O Si Si O O O Si O O O O Si O O Si O O O O O Si O Si O Si Si Si O O O O O Hf O Hf O O Hf Hf Hf Hf Hf O O O Hf O O O O Hf O Hf O O O O O O O O O O O O O Hf O Hf Hf O Hf Hf O O O O Hf Hf O O O Hf O O Hf O Hf Hf Hf O O O Hf O O O O Hf O O O O Ga O O Lu Lu Lu O O O O O O Ga Lu Lu Lu O O", "tags": "11101010011010101100010010001110100001111110111101101010100001010011101011112111111121212122222122121222122212212221111121112221112222112212212111111111111111111111", "positions_angstrom": [[1.635, 5.855, 12.283], [6.582, 9.74, 10.381], [2.005, 7.411, 11.949], [6.634, 8.382, 7.509], [6.248, 2.764, 10.719], [3.826, 2.789, 8.824], [1.771, 8.258, 13.359], [9.465, 2.589, 8.276], [0.504, 2.255, 7.813], [6.37, 8.552, 11.496], [1.096, 7.862, 10.668], [0.215, 10.23, 7.77], [7.932, 0.026, 10.675], [9.564, 5.928, 6.089], [5.347, 0.268, 10.506], [0.152, 10.073, 6.135], [8.58, 1.641, 12.55], [6.923, 5.22, 11.386], [8.408, 1.641, 5.84], [4.251, 2.934, 7.284], [5.741, 6.997, 7.511], [10.375, 0.15, 11.461], [5.97, 5.375, 7.432], [7.142, 5.053, 6.368], [3.548, 7.525, 11.511], [5.689, 0.572, 6.102], [8.088, 7.968, 6.965], [10.138, 7.206, 8.4], [9.071, 1.045, 11.097], [1.877, 3.855, 10.574], [6.04, 4.363, 10.39], [8.391, 1.663, 7.475], [3.396, 3.413, 10.279], [6.766, 9.087, 8.951], [2.854, 0.858, 6.148], [1.548, 0.157, 5.475], [4.211, 0.313, 5.432], [1.605, 1.015, 9.933], [10.286, 7.119, 9.998], [4.21, 9.067, 13.971], [4.426, 4.647, 10.539], [9.804, 8.734, 15.468], [3.783, 2.253, 11.36], [4.683, 4.481, 6.985], [10.497, 7.444, 16.162], [8.409, 9.426, 16.034], [1.417, 10.291, 19.909], [9.333, 2.145, 9.88], [3.076, 2.492, 6.222], [3.337, 5.04, 16.08], [0.029, 5.525, 10.172], [6.43, 4.784, 8.867], [9.003, 7.601, 10.806], [9.149, 4.119, 7.88], [2.658, 9.626, 13.658], [2.651, 0.53, 7.758], [2.545, 10.303, 12.15], [9.586, 7.378, 6.866], [9.504, 0.503, 5.441], [8.792, 3.213, 5.441], [6.974, 1.133, 5.251], [5.62, 1.26, 12.943], [6.045, 9.573, 6.596], [5.288, 1.625, 11.424], [5.433, 1.809, 7.138], [8.686, 4.574, 6.386], [1.3, 2.062, 12.462], [1.389, 0.762, 11.514], [0.789, 4.788, 11.373], [1.196, 0.878, 8.392], [5.508, 8.454, 17.364], [10.424, 8.464, 5.969], [1.521, 5.125, 19.865], [3.669, 0.201, 18.562], [1.438, 2.619, 20.108], [5.726, 7.689, 15.414], [10.192, 1.305, 21.934], [3.184, 3.928, 19.605], [4.971, 2.806, 20.105], [8.484, 5.106, 19.674], [4.699, 6.749, 18.16], [10.207, 3.94, 19.623], [8.558, 1.629, 17.97], [6.74, 8.925, 19.086], [6.692, 5.084, 23.322], [4.596, 5.454, 19.824], [4.944, 9.036, 23.687], [10.426, 2.785, 14.782], [4.944, 7.668, 22.216], [8.454, 3.64, 16.868], [3.188, 3.834, 21.736], [6.692, 6.552, 21.928], [10.196, 3.834, 21.739], [10.192, 5.083, 23.325], [3.19, 1.305, 21.931], [6.541, 3.924, 15.958], [4.939, 3.787, 23.687], [1.445, 9.033, 23.688], [2.229, 0.256, 14.734], [10.191, 6.553, 21.932], [4.962, 8.249, 19.974], [1.444, 3.786, 23.699], [1.441, 0.976, 23.749], [8.442, 0.979, 23.748], [1.318, 7.808, 20.067], [8.439, 6.231, 23.746], [6.699, 3.832, 21.739], [4.943, 0.977, 23.741], [10.418, 5.24, 18.008], [4.943, 2.418, 22.215], [6.7, 9.081, 21.733], [10.249, 9.14, 19.589], [1.442, 7.668, 22.214], [1.441, 6.23, 23.746], [8.443, 7.67, 22.214], [10.339, 4.152, 16.26], [9.899, 0.232, 18.448], [3.031, 7.851, 18.249], [7.61, 3.363, 14.312], [8.022, 8.604, 17.389], [10.192, 10.33, 23.319], [3.12, 9.227, 19.678], [5.987, 7.023, 13.557], [8.574, 0.536, 16.125], [3.194, 6.554, 21.932], [6.695, 10.333, 23.318], [10.194, 9.082, 21.732], [6.193, 1.913, 16.204], [6.479, 4.63, 19.816], [8.455, 8.246, 20.007], [1.442, 2.421, 22.223], [8.444, 2.422, 22.221], [3.191, 10.329, 23.318], [8.447, 3.788, 23.698], [10.333, 7.788, 17.884], [8.67, 2.496, 19.847], [3.191, 5.082, 23.323], [6.696, 1.304, 21.928], [3.169, 2.691, 18.03], [4.944, 6.23, 23.749], [8.446, 9.036, 23.689], [1.482, 6.547, 18.423], [3.192, 9.081, 21.731], [3.124, 5.25, 17.752], [6.161, 3.842, 18.034], [9.565, 6.126, 15.804], [4.879, 8.102, 12.507], [4.089, 6.537, 15.957], [0.054, 2.713, 17.794], [1.603, 1.299, 18.464], [5.121, 1.735, 18.142], [7.068, 1.14, 14.379], [7.158, 9.257, 14.977], [10.093, 4.304, 12.352], [6.945, 0.419, 18.693], [6.604, 6.604, 18.912], [4.509, 4.05, 15.57], [6.712, 6.093, 16.221], [9.223, 3.135, 13.371], [7.665, 6.884, 12.132], [1.966, 2.309, 14.326], [8.396, 6.335, 17.815], [1.949, 4.307, 15.567], [1.483, 6.937, 16.277]]}, "structure_after_r2SCAN": {"cell_angstrom": [10.5, 10.5, 29.0], "elements": "O Si Si Si O O O Si O O O O O O O Si O O Si Si O O Si O O Si O O Si O Si O Si O Si O O O Si O O O O O Si Si O O O Si O O O O Si O O Si O O O O O Si O Si O Si Si Si O O O O O Hf O Hf O O Hf Hf Hf Hf Hf O O O Hf O O O O Hf O Hf O O O O O O O O O O O O O Hf O Hf Hf O Hf Hf O O O O Hf Hf O O O Hf O O Hf O Hf Hf Hf O O O Hf O O O O Hf O O O O Ga O O Lu Lu Lu O O O O O O Ga Lu Lu Lu O O", "tags": "11101010011010101100010010001110100001111110111101101010100001010011101011112111111121212122222122121222122212212221111121112221112222112212212111111111111111111111", "positions_angstrom": [[1.698, 5.918, 12.253], [6.59, 9.736, 10.376], [2.026, 7.477, 11.904], [6.634, 8.382, 7.509], [6.249, 2.743, 10.686], [3.826, 2.789, 8.824], [1.819, 8.31, 13.333], [9.465, 2.589, 8.276], [0.504, 2.255, 7.813], [6.427, 8.544, 11.488], [1.074, 7.925, 10.662], [0.215, 10.23, 7.77], [7.923, 0.048, 10.663], [9.564, 5.928, 6.089], [5.336, 0.245, 10.523], [0.152, 10.073, 6.135], [8.626, 1.657, 12.51], [6.982, 5.178, 11.375], [8.408, 1.641, 5.84], [4.251, 2.934, 7.284], [5.741, 6.997, 7.511], [10.374, 0.11, 11.433], [5.97, 5.375, 7.432], [7.142, 5.053, 6.368], [3.55, 7.609, 11.411], [5.689, 0.572, 6.102], [8.088, 7.968, 6.965], [10.138, 7.206, 8.4], [9.09, 1.033, 11.06], [1.901, 3.889, 10.569], [6.063, 4.35, 10.383], [8.391, 1.663, 7.475], [3.416, 3.432, 10.271], [6.766, 9.087, 8.951], [2.854, 0.858, 6.148], [1.548, 0.157, 5.475], [4.211, 0.313, 5.432], [1.606, 1.029, 9.927], [10.283, 7.158, 9.99], [4.274, 9.08, 13.901], [4.456, 4.65, 10.562], [9.898, 8.84, 15.304], [3.776, 2.269, 11.364], [4.683, 4.481, 6.985], [10.589, 7.539, 15.98], [8.493, 9.5, 15.87], [1.468, 10.385, 19.712], [9.348, 2.153, 9.88], [3.076, 2.492, 6.222], [3.401, 5.108, 15.952], [0.05, 5.573, 10.178], [6.43, 4.784, 8.867], [8.992, 7.644, 10.783], [9.149, 4.119, 7.88], [2.728, 9.665, 13.619], [2.651, 0.53, 7.758], [2.569, 10.35, 12.125], [9.586, 7.378, 6.866], [9.504, 0.503, 5.441], [8.792, 3.213, 5.441], [6.974, 1.133, 5.251], [5.612, 1.294, 12.928], [6.045, 9.573, 6.596], [5.278, 1.625, 11.4], [5.433, 1.809, 7.138], [8.686, 4.574, 6.386], [1.229, 2.061, 12.428], [1.373, 0.757, 11.493], [0.844, 4.851, 11.357], [1.196, 0.878, 8.392], [5.571, 8.539, 17.209], [10.424, 8.464, 5.969], [1.562, 5.224, 19.707], [3.74, 0.299, 18.38], [1.49, 2.716, 19.931], [5.769, 7.792, 15.267], [10.233, 1.425, 21.755], [3.229, 4.03, 19.432], [5.008, 2.901, 19.93], [8.546, 5.222, 19.508], [4.745, 6.843, 18.02], [10.247, 4.047, 19.442], [8.573, 1.743, 17.791], [6.787, 9.034, 18.917], [6.733, 5.204, 23.143], [4.646, 5.558, 19.683], [4.984, 9.156, 23.508], [10.511, 2.792, 14.73], [4.984, 7.788, 22.037], [8.496, 3.78, 16.755], [3.228, 3.954, 21.557], [6.732, 6.672, 21.749], [10.236, 3.953, 21.56], [10.232, 5.202, 23.146], [3.23, 1.424, 21.752], [6.621, 4.061, 15.797], [4.98, 3.907, 23.508], [1.485, 9.153, 23.509], [2.347, 0.312, 14.699], [10.232, 6.672, 21.753], [5.014, 8.361, 19.813], [1.484, 3.906, 23.52], [1.482, 1.095, 23.57], [8.482, 1.099, 23.569], [1.348, 7.911, 19.898], [8.479, 6.351, 23.567], [6.74, 3.951, 21.56], [4.984, 1.097, 23.562], [10.474, 5.345, 17.838], [4.983, 2.538, 22.036], [6.74, 9.201, 21.554], [10.288, 9.245, 19.406], [1.482, 7.787, 22.035], [1.481, 6.349, 23.567], [8.483, 7.79, 22.035], [10.386, 4.257, 16.093], [9.919, 0.353, 18.304], [3.082, 7.946, 18.098], [7.718, 3.455, 14.199], [8.092, 8.706, 17.233], [10.232, 10.45, 23.14], [3.176, 9.34, 19.495], [5.97, 6.979, 13.468], [8.642, 0.609, 15.972], [3.234, 6.673, 21.753], [6.735, 10.453, 23.139], [10.235, 9.202, 21.553], [6.326, 2.026, 16.104], [6.544, 4.75, 19.638], [8.504, 8.347, 19.835], [1.482, 2.54, 22.044], [8.484, 2.542, 22.042], [3.232, 10.449, 23.139], [8.488, 3.907, 23.519], [10.401, 7.892, 17.699], [8.684, 2.612, 19.679], [3.231, 5.202, 23.144], [6.736, 1.424, 21.75], [3.207, 2.795, 17.842], [4.984, 6.349, 23.57], [8.486, 9.156, 23.51], [1.531, 6.647, 18.264], [3.232, 9.201, 21.552], [3.172, 5.338, 17.617], [6.169, 3.987, 17.862], [9.649, 6.231, 15.611], [4.907, 8.086, 12.413], [4.171, 6.596, 15.845], [0.088, 2.825, 17.638], [1.636, 1.398, 18.272], [5.167, 1.852, 17.967], [7.145, 1.211, 14.27], [7.255, 9.302, 14.801], [10.164, 4.399, 12.373], [6.975, 0.526, 18.526], [6.661, 6.706, 18.744], [4.566, 4.109, 15.444], [6.824, 6.195, 16.04], [9.34, 3.132, 13.293], [7.74, 6.831, 12.156], [2.069, 2.361, 14.228], [8.459, 6.452, 17.644], [2.001, 4.402, 15.444], [1.574, 7.039, 16.115]]}, "run_times": ["melt and quench of 2 cells with the learned potential PET-MAD, 64 runs (164 atoms): 2,304 to 6,166 s each on 4 vCPUs (AMD EPYC, Intel Xeon).", "r²SCAN relaxation, 128 runs (164 atoms): 111 to 1,505 s each on 16 vCPUs (AMD EPYC, Intel Xeon).", "HSE06 single point, 4 runs (164 atoms): 470 to 1,416 s each on 16 vCPUs (AMD EPYC, Intel Xeon)."]}